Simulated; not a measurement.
{"formula": "C2H4ONF", "space_group": "P-1", "property": "refractive index and optical absorption", "method": {"name": "r²SCAN+rVV10 by independent particles, moved to HSE06's gap, without excitons, local fields, phonons or spin–orbit coupling", "program": "dft", "known_error": "In our tests on three crystals of molecules or rare-gas atoms the refractive index was 6 to 9% too high, partly because their relaxed cells are denser than the measured ones."}, "notes": ["Local fields, which are strong in a molecule or a molecular ion, would lower the index most along its bonds, and can halve the birefringence, though they hardly changed a carbonate's.", "The onsets rest on HSE06's gap, which is too narrow in such crystals, and leave out excitons, which lower a real edge and so take back much of that error, or reverse it. In our two tests, that gap lay 0.3 and 0.4 eV above the measured edge of absorption.", "Coordinates of k are in the reciprocal axes of the conventional cell.", "The remaining notes are on the crystal's structure and ground state.", "In a crystal of molecules, the gap in r²SCAN+rVV10 was typically 35 to 45% narrower than by G₀W₀ in our tests."], "structure": {"cell": {"a": 5.056, "b": 4.983, "c": 6.488, "alpha": 100.65, "beta": 102.59, "gamma": 98.35}, "sites": [["C", "2i", 0.1553, 0.3877, 0.1983], ["C", "2i", 0.2635, 0.6719, 0.3453], ["H", "2i", 0.1513, 0.8211, 0.279], ["H", "2i", 0.2324, 0.6685, 0.5063], ["H", "2i", 0.2568, 0.0701, 0.0077], ["H", "2i", 0.4665, 0.6518, 0.8556], ["O", "2i", 0.0941, 0.7148, 0.8345], ["N", "2i", 0.3302, 0.2613, 0.1109], ["F", "2i", 0.4556, 0.2419, 0.6363]], "relaxed_in": "r²SCAN+rVV10", "starting_structure": "a measured one from the Crystallography Open Database"}, "values": {"refractive_index_at_long_wavelengths": 1.56, "electronic_permittivity": 2.43, "refractive_index_at_589_nm": 1.57, "refractive_index_at_589_nm_by_polarisation": {"at 32° from c": 1.44, "at 40° from b": 1.57, "at 7° from a": 1.7}, "birefringence_at_long_wavelengths": 0.238, "birefringence_at_589_nm": 0.252, "abbe_number": 57, "onset_of_direct_absorption_at_1_per_μm_eV": 6.57, "onset_above_band_gap_eV": 0.14, "onset_of_direct_absorption_at_10_per_μm_eV": 6.98, "direct_absorption_at_589_nm_per_μm": 0, "efficiency_of_an_ideal_solar_cell_0.5_μm_thick_by_direct_absorption_percent": 0.0}, "ground_state": {"method": "r²SCAN+rVV10", "program": "dft", "energy_above_hull_meV_per_atom": 204, "magnetic_order": "none"}, "notes_on_the_results": {"notes": ["Every transition is moved up by 1.18 eV, which makes the least direct gap 6.52 eV, as in HSE06. The band gap in HSE06 is 6.43 eV, and without phonons nothing is absorbed between the two.", "The transition across r²SCAN+rVV10's least direct gap, at a point near k = (0.04, 0.48, −0.05), is weak: its Kane energy 2|p|²/m is 0.10 eV, as a mean over polarisations. The first transition at that point whose mean Kane energy is 1 eV or more lies 0.54 eV higher.", "Some polarisation reaches 1 per μm at 6.53 eV, and at 6.81 eV all of them do, a spread of 0.28 eV. The first polarisation lies at 41° from a and the last at 18° from b, 85° apart.", "Up to 14 eV, the mean ε₂, smoothed by 0.1 eV, has peaks of 3.0 at 7.6 eV and 1.4 at 9.2 eV.", "The remaining notes are on the crystal's structure and ground state.", "Its volume ends 12% smaller and its cell's b ends 7% shorter than in the measured structure from which it began. The calculation leaves out thermal and zero-point expansion."]}, "run_times": {"this_property": ["HSE06 single point with band energies (18 atoms, 45 k-points, bands at 9 k-points): 14 s on 16 vCPUs (AMD EPYC).", "r²SCAN+rVV10 single point with independent-particle optics (18 atoms, 120 k-points, 60-point k-mesh for the optics, 71 bands, k·p interpolation between the k-points): 14 s on 16 vCPUs (AMD EPYC).", "r²SCAN+rVV10 single point with independent-particle optics (18 atoms, 120 k-points, 1 k-point for the optics, 29 empty bands): 10 s on 16 vCPUs (AMD EPYC).", "Together these used 10 vCPU-minutes."]}}